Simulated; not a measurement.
{"series": "N adatoms on free-standing monolayers", "what_changes": "the monolayer", "about": "These values are gathered from the members' own records, and the series may have further members that aren't given here. A pair of members is compared in the methods that have both. The methods disagree on it if two put it in opposite orders, each by more than any stated margin, and it's otherwise too close to tell if one is within that margin. Signs are counted likewise. A percentage is null where the mean size is within the margin. Agreement between methods doesn't show that they're right.", "quantities": [{"quantity": "barrier for hopping, in the easiest direction, in eV", "methods_and_checks": ["Plane-wave PAW in the DFT code. Sites and paths were searched on a learned potential that was corrected to each member's first method, and were converged in every semilocal one, while any hybrid's values are single points. A barrier for hopping is the highest saddle on the lowest route that was found from the adatom's lowest site to a copy of it, less that site's energy. On flat faces, mostly of metals, r²SCAN+rVV10's barriers have a median error of 26% against 87 measurements, which misses our mark of 20%. Only 9 of them weren't on metals."], "members": [{"member": "graphene", "note": "Its own record lists a doubt.", "rev-vdW-DF2": 0.865, "PBEsol": 1.05}, {"member": "monolayer MoS₂", "note": "Its own record lists a doubt, and the adatom is only metastable on the surface. A rearranged structure has an adsorption energy of -2.65 eV in r²SCAN+rVV10.", "r²SCAN+rVV10": 1.17, "rev-vdW-DF2": 0.979, "PBEsol": 0.823, "HSE06": 1.226}], "agreement": {"margin": 0.02, "all methods": {"on_each_member's_sign": {"agree": 2, "disagree": 0}, "on_each_pair's_order": {"agree": 0, "disagree": 1}}, "PBEsol against rev-vdW-DF2": {"on_each_member's_sign": {"agree": 2, "disagree": 0}, "on_each_pair's_order": {"agree": 0, "disagree": 1}, "mean_difference": 0.0145, "mean_absolute_difference_as_percent_of_the_mean_size": 18.5, "mean_absolute_difference_in_changes_between_members_as_percent_of_their_mean_size": 299.1}}}, {"quantity": "adsorption energy, in eV", "methods_and_checks": ["Plane-wave PAW in the DFT code. Sites and paths were searched on a learned potential that was corrected to each member's first method, and were converged in every semilocal one, while any hybrid's values are single points. An adsorption energy is from the clean slab and the free atom, and is negative where the atom binds. Against 26 measured adsorption energies of metal atoms, nearly all on metals, r²SCAN+rVV10's median error is 26% (0.53 eV; always guessing the measured median gives 15%), and it binds too strongly in 21. That misses our mark of 10%."], "members": [{"member": "graphene", "note": "Its own record lists a doubt.", "r²SCAN+rVV10": -0.412, "rev-vdW-DF2": -0.816, "PBEsol": -1.219}, {"member": "monolayer 1T-HfSe₂", "note": "Its own record lists a doubt, and the adatom is only metastable on the surface. A rearranged structure has an adsorption energy of -3.68 eV in r²SCAN+rVV10.", "r²SCAN+rVV10": -1.619, "rev-vdW-DF2": -2.169, "PBEsol": -2.547, "HSE06+D3(BJ)": -1.587}, {"member": "monolayer 1T-HfS₂", "note": "Its own record lists a doubt, and the adatom is only metastable on the surface. A rearranged structure has an adsorption energy of -2.94 eV in r²SCAN+rVV10.", "r²SCAN+rVV10": -1.64, "rev-vdW-DF2": -2.103, "PBEsol": -2.477, "HSE06+D3(BJ)": -1.613}, {"member": "monolayer 1T-PtS₂", "note": "Its own record lists a doubt, and the adatom is only metastable on the surface.", "r²SCAN+rVV10": -2.171, "rev-vdW-DF2": -2.6, "PBEsol": -2.944, "HSE06+D3(BJ)": -2.073}, {"member": "monolayer 1T-SnS₂", "note": "Its own record lists a doubt, and the adatom is only metastable on the surface. A rearranged structure has an adsorption energy of -2.46 eV in r²SCAN+rVV10.", "r²SCAN+rVV10": -2.056, "rev-vdW-DF2": -2.615, "PBEsol": -2.904, "HSE06+D3(BJ)": -2.017}, {"member": "monolayer 1T-ZrS₂", "note": "Its own record lists a doubt, and the adatom is only metastable on the surface. A rearranged structure has an adsorption energy of -3.22 eV in r²SCAN+rVV10.", "r²SCAN+rVV10": -1.84, "rev-vdW-DF2": -2.29, "PBEsol": -2.663, "HSE06+D3(BJ)": -1.839}, {"member": "monolayer MoSe₂", "note": "Its own record lists a doubt, and the adatom is only metastable on the surface. A rearranged structure has an adsorption energy of -2.75 eV in r²SCAN+rVV10.", "r²SCAN+rVV10": -1.878, "rev-vdW-DF2": -2.413, "PBEsol": -2.601, "HSE06+D3(BJ)": -1.804}, {"member": "monolayer MoS₂", "note": "Its own record lists a doubt, and the adatom is only metastable on the surface. A rearranged structure has an adsorption energy of -2.65 eV in r²SCAN+rVV10.", "r²SCAN+rVV10": -1.121, "rev-vdW-DF2": -1.461, "PBEsol": -1.761, "HSE06+D3(BJ)": -1.051}, {"member": "monolayer MoTe₂", "note": "Its own record lists a doubt, and the adatom is only metastable on the surface. A rearranged structure has an adsorption energy of -2.89 eV in r²SCAN+rVV10.", "r²SCAN+rVV10": -2.783, "rev-vdW-DF2": -3.317, "PBEsol": -3.57, "HSE06+D3(BJ)": -2.701}, {"member": "monolayer WS₂", "note": "Its own record lists a doubt, and the adatom is only metastable on the surface. A rearranged structure has an adsorption energy of -2.68 eV in r²SCAN+rVV10.", "r²SCAN+rVV10": -0.986, "rev-vdW-DF2": -1.502, "PBEsol": -1.652, "HSE06+D3(BJ)": -0.901}, {"member": "monolayer h-BN", "note": "Its own record lists a doubt.", "r²SCAN+rVV10": -0.2, "rev-vdW-DF2": -0.532, "PBEsol": -0.855, "HSE06+D3(BJ)": -0.232}], "agreement": {"margin": 0.02, "all methods": {"on_each_member's_sign": {"agree": 11, "disagree": 0}, "on_each_pair's_order": {"agree": 51, "disagree": 3, "too_close_to_tell": 1}}, "rev-vdW-DF2 against r²SCAN+rVV10": {"on_each_member's_sign": {"agree": 11, "disagree": 0}, "on_each_pair's_order": {"agree": 52, "disagree": 2, "too_close_to_tell": 1}, "mean_difference": -0.465, "mean_absolute_difference_as_percent_of_the_mean_size": 30.6, "mean_absolute_difference_in_changes_between_members_as_percent_of_their_mean_size": 10.6}, "PBEsol against r²SCAN+rVV10": {"on_each_member's_sign": {"agree": 11, "disagree": 0}, "on_each_pair's_order": {"agree": 53, "disagree": 2}, "mean_difference": -0.772, "mean_absolute_difference_as_percent_of_the_mean_size": 50.8, "mean_absolute_difference_in_changes_between_members_as_percent_of_their_mean_size": 11.9}, "HSE06+D3(BJ) against r²SCAN+rVV10": {"on_each_member's_sign": {"agree": 10, "disagree": 0}, "on_each_pair's_order": {"agree": 44, "disagree": 1}, "mean_difference": 0.0476, "mean_absolute_difference_as_percent_of_the_mean_size": 3.3, "mean_absolute_difference_in_changes_between_members_as_percent_of_their_mean_size": 5.9}}}]}